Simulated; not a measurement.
{"formula": "Mg2Ag9Zn", "space_group": "P4/mmm", "property": "orbital make-up of the electronic states", "method": {"name": "r²SCAN, with Löwdin's projections of the states", "program": "our DFT code", "known_error": "In our tests on 61 crystals, our DFT code and VASP agreed within 0.05 eV on a centre and 1 point on a share nine times in ten, but another choice of orbitals often changes a share by 10 to 60% of itself, and typically moves a centre by 0.1 eV, or by 0.3 for an early metal's d and 0.7 for a metal's p."}, "notes": ["Our DFT code projects the states on free atoms' orbitals, made orthogonal by Löwdin's method, and our own script averages over energy, so counts and shares are approximate.", "A shell's centre is the mean energy of the middle 80% of its filled states, over all its element's atoms, and its marks are the means around their 10% and 90% points. Its count includes its share of the bonds, so a formally empty shell has one too.", "In our tests against measurement (in arXiv:1505.05245 and arXiv:2007.11150), r²SCAN put the d states of Zn and Cd 1.6 to 3.2 eV too high.", "Energies are from the Fermi level, and states are counted down to −12 eV, or −17 for Zn 3d. A shell may have gaps between its marks, so its centre is a mean and needn't be a level. Weight in a distant band can pull a mark far out, and the centre too.", "Densities of states are of both spins, and are converged to about 5%, except beside narrow peaks and in dips. Those at the Fermi level are averaged over about 0.1 eV, so beside a steep edge they take in its tail."], "caution": "Some of these results are doubtful; see the notes after them.", "values": {"filled_shells": {"Ag 4d": {"electrons_per_atom": 9.9, "centre_eV": -5.07, "lower_mark_eV": -6.2, "upper_mark_eV": -3.8}, "Zn 3d": {"electrons_per_atom": 10.0, "centre_eV": -7.69, "lower_mark_eV": -7.8, "upper_mark_eV": -7.1}}, "states_at_the_fermi_level_per_eV_per_atom": 0.29, "mean_states_per_eV_per_atom_in_ranges_from_the_fermi_level": {"−1.5 to 0 eV": 0.26, "−0.3 to 0 eV": 0.3, "0 to 0.3 eV": 0.29, "0 to 1.5 eV": 0.26}, "shares_at_the_fermi_level_percent": {"Ag 4d": 11, "the rest": 89}, "states_at_the_fermi_level_per_eV_per_atom_of_its_element": {"Ag 4d": 0.041, "Zn 3d": 0.004}}, "structure": {"cell": {"a": 4.095, "c": 12.273}, "sites": [["Mg", "2g", 0, 0, 0.3305], ["Ag", "1c", 0.5, 0.5, 0], ["Ag", "2e", 0, 0.5, 0.5], ["Ag", "2h", 0.5, 0.5, 0.3301], ["Ag", "4i", 0, 0.5, 0.1614], ["Zn", "1a", 0, 0, 0]], "relaxed_in": "r²SCAN", "starting_structure": "a calculated one from the Alexandria database"}, "ground_state": {"method": "r²SCAN", "program": "our DFT code", "energy_above_hull_meV_per_atom": 8, "magnetic_order": "none"}, "notes_on_the_results": {"notes": ["Within 1.5 eV of the Fermi level the density of states, per eV and atom and averaged over about 0.1 eV, is highest (0.31) at −0.05 eV. Within 1.5 eV of the Fermi level it is lowest (0.17) at −1.25 eV.", "The rest of the states lies in shells that aren't named, such as most elements' outer s, or in no orbital, as between the atoms. At the Fermi level it is so large that the named shells are a poor description. Most metals' empty p shells aren't projected on, so their neighbours' counts and shares take in part of that weight."]}, "run_times": {"this_property": ["Our DFT code, r²SCAN single point with density of states (12 atoms, 243 k-points, 1,536-point k-mesh for the density of states): 15 s on 16 vCPUs (AMD EPYC)."]}}